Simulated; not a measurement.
{"formula": "Cu2As4S3Cl2", "space_group": "P2_1/m", "property": "infrared spectrum", "method": {"name": "r²SCAN+rVV10, from the harmonic vibrations at Γ and the Born charges, with the response to a field in r²SCAN", "program": "dft", "known_error": "In our tests of r²SCAN on 200 measured infrared and Raman lines of 41 crystals, half of the frequencies were within 1.6% and nine in ten within 7%, soft ones worst, but no intensity was compared with a measurement."}, "notes": ["By symmetry, the optical modes are 19Ag + 14Bg, seen in Raman spectra alone; and 13Au + 17Bu, seen in infrared spectra alone.", "Only a few kinds of bond are examined in naming a mode's motion, so it may also stretch others.", "The lines are at their harmonic, transverse frequencies. Stability away from Γ wasn't calculated. Intensities are areas, averaged over directions and for a mole of the formula as it's written. A relative one has the largest as 100, and is null where symmetry forbids the line. Brackets give the direction of the field that is absorbed. Only the main shares of the kinetic energy are given.", "The remaining notes are on the crystal's structure and ground state.", "r²SCAN binds monovalent Cu in halides too weakly against divalent Cu and the metal, by 0.3 to 0.5 eV for each Cu atom in our tests against measurement. So it makes the real CuCl, CuBr and CuI unstable, and halides with less Cu too stable.", "r²SCAN+rVV10 puts Cu's and Ag's filled d levels too high, so such a compound's gap is typically 0.6 to 1.1 eV too narrow, and can close."], "structure": {"cell": {"a": 6.144, "b": 6.897, "c": 11.793, "beta": 102.91}, "sites": [["Cu", "4f", 0.0573, 0.0321, 0.1901], ["As", "2e", 0.4931, 0.25, 0.898], ["As", "2e", 0.5784, 0.25, 0.5958], ["As", "4f", 0.2379, 0.0691, 0.6086], ["S", "2e", 0.7609, 0.25, 0.7866], ["S", "4f", 0.304, -0.0022, 0.8003], ["Cl", "2e", 0.1081, 0.25, 0.0507], ["Cl", "2e", 0.2093, 0.25, 0.3512]], "relaxed_in": "r²SCAN+rVV10", "starting_structure": "a calculated one from the Materials Project"}, "values": {"infrared_active_lines": 30, "strongest_line_cm-1": 169, "its_intensity_km_per_mol": 239, "total_intensity_km_per_mol": 967, "highest_polar_longitudinal_frequency_cm-1": 377, "lines": [{"frequency_cm-1": 29, "symmetry": "Bg", "relative_intensity": null, "raman_active": true, "kinetic_energy": "As 41%, Cu 29%, S 23%"}, {"frequency_cm-1": 38, "symmetry": "Ag", "relative_intensity": null, "raman_active": true, "kinetic_energy": "As 43%, Cu 30%, S 21%"}, {"frequency_cm-1": 40, "symmetry": "Au (∥ b)", "relative_intensity": 0, "raman_active": false, "kinetic_energy": "As 71%, Cu 15%"}, {"frequency_cm-1": 45, "symmetry": "Bg", "relative_intensity": null, "raman_active": true, "kinetic_energy": "As 85%"}, {"frequency_cm-1": 51, "symmetry": "Bg", "relative_intensity": null, "raman_active": true, "kinetic_energy": "As 43%, Cu 35%"}, {"frequency_cm-1": 53, "symmetry": "Au (∥ b)", "relative_intensity": 1, "raman_active": false, "kinetic_energy": "Cu 54%, As 28%"}, {"frequency_cm-1": 56, "symmetry": "Au (∥ b)", "relative_intensity": 1, "raman_active": false, "kinetic_energy": "Cu 55%, As 23%, S 19%"}, {"frequency_cm-1": 57, "symmetry": "Ag", "relative_intensity": null, "raman_active": true, "kinetic_energy": "As 74%"}, {"frequency_cm-1": 58, "symmetry": "Bu (⊥ b)", "relative_intensity": 0, "raman_active": false, "kinetic_energy": "As 73%"}, {"frequency_cm-1": 58, "symmetry": "Bg", "relative_intensity": null, "raman_active": true, "kinetic_energy": "Cu 73%, As 16%"}, {"frequency_cm-1": 64, "symmetry": "Ag", "relative_intensity": null, "raman_active": true, "kinetic_energy": "As 80%, S 16%"}, {"frequency_cm-1": 77, "symmetry": "Ag", "relative_intensity": null, "raman_active": true, "kinetic_energy": "Cu 79%, Cl 16%"}, {"frequency_cm-1": 81, "symmetry": "Bu (⊥ b)", "relative_intensity": 0, "raman_active": false, "kinetic_energy": "Cu 58%, As 27%"}, {"frequency_cm-1": 88, "symmetry": "Au (∥ b)", "relative_intensity": 0, "raman_active": false, "kinetic_energy": "As 73%, Cu 18%"}, {"frequency_cm-1": 88, "symmetry": "Bu (⊥ b)", "relative_intensity": 6, "raman_active": false, "kinetic_energy": "Cl 93%"}, {"frequency_cm-1": 89, "symmetry": "Bg", "relative_intensity": null, "raman_active": true, "kinetic_energy": "As 49%, Cu 40%"}, {"frequency_cm-1": 92, "symmetry": "Ag", "relative_intensity": null, "raman_active": true, "kinetic_energy": "Cl 89%"}, {"frequency_cm-1": 94, "symmetry": "Ag", "relative_intensity": null, "raman_active": true, "kinetic_energy": "Cl 69%, Cu 21%"}, {"frequency_cm-1": 95, "symmetry": "Au (∥ b)", "relative_intensity": 0, "raman_active": false, "kinetic_energy": "Cu 76%"}, {"frequency_cm-1": 97, "symmetry": "Bg", "relative_intensity": null, "raman_active": true, "kinetic_energy": "Cu 66%, As 22%"}, {"frequency_cm-1": 100, "symmetry": "Bu (⊥ b)", "relative_intensity": 23, "raman_active": false, "kinetic_energy": "Cl 67%, Cu 24%"}, {"frequency_cm-1": 117, "symmetry": "Ag", "relative_intensity": null, "raman_active": true, "kinetic_energy": "Cu 52%, Cl 34%"}, {"frequency_cm-1": 118, "symmetry": "Bu (⊥ b)", "relative_intensity": 7, "raman_active": false, "kinetic_energy": "Cu 61%, As 19%"}, {"frequency_cm-1": 129, "symmetry": "Bu (⊥ b)", "relative_intensity": 7, "raman_active": false, "kinetic_energy": "Cu 48%, As 32%"}, {"frequency_cm-1": 133, "symmetry": "Ag", "relative_intensity": null, "raman_active": true, "kinetic_energy": "Cu 52%, As 35%"}, {"frequency_cm-1": 149, "symmetry": "Au (∥ b)", "relative_intensity": 30, "raman_active": false, "kinetic_energy": "Cl 91%"}, {"frequency_cm-1": 150, "symmetry": "Bg", "relative_intensity": null, "raman_active": true, "kinetic_energy": "Cl 90%"}, {"frequency_cm-1": 163, "symmetry": "Au (∥ b)", "relative_intensity": 1, "raman_active": false, "kinetic_energy": "As 73%, S 26%"}, {"frequency_cm-1": 169, "symmetry": "Bu (⊥ b)", "relative_intensity": 100, "raman_active": false, "kinetic_energy": "Cl 69%, Cu 16%"}, {"frequency_cm-1": 171, "symmetry": "Ag", "relative_intensity": null, "raman_active": true, "kinetic_energy": "Cl 48%, As 34%"}, {"frequency_cm-1": 171, "symmetry": "Bg", "relative_intensity": null, "raman_active": true, "kinetic_energy": "As 73%, S 26%"}, {"frequency_cm-1": 178, "symmetry": "Ag", "relative_intensity": null, "raman_active": true, "kinetic_energy": "As 43%, Cl 40%"}, {"frequency_cm-1": 178, "symmetry": "Bu (⊥ b)", "relative_intensity": 44, "raman_active": false, "kinetic_energy": "As 63%, Cl 19%"}, {"frequency_cm-1": 201, "symmetry": "Au (∥ b)", "relative_intensity": 35, "raman_active": false, "kinetic_energy": "Cl 60%, Cu 19%"}, {"frequency_cm-1": 202, "symmetry": "Ag", "relative_intensity": null, "raman_active": true, "kinetic_energy": "As 85%"}, {"frequency_cm-1": 208, "symmetry": "Bu (⊥ b)", "relative_intensity": 1, "raman_active": false, "kinetic_energy": "As 91%"}, {"frequency_cm-1": 208, "symmetry": "Au (∥ b)", "relative_intensity": 2, "raman_active": false, "kinetic_energy": "As 91%"}, {"frequency_cm-1": 209, "symmetry": "Ag", "relative_intensity": null, "raman_active": true, "kinetic_energy": "As 96%"}, {"frequency_cm-1": 212, "symmetry": "Bg", "relative_intensity": null, "raman_active": true, "kinetic_energy": "As 47%, Cl 36%"}, {"frequency_cm-1": 214, "symmetry": "Bu (⊥ b)", "relative_intensity": 6, "raman_active": false, "kinetic_energy": "As 88%"}, {"frequency_cm-1": 217, "symmetry": "Bg", "relative_intensity": null, "raman_active": true, "kinetic_energy": "As 60%, Cl 27%"}, {"frequency_cm-1": 237, "symmetry": "Au (∥ b)", "relative_intensity": 0, "raman_active": false, "kinetic_energy": "S 57%, Cu 20%, As 17%", "motion": "stretches Cu–S"}, {"frequency_cm-1": 238, "symmetry": "Bg", "relative_intensity": null, "raman_active": true, "kinetic_energy": "S 49%, Cu 22%, As 16%", "motion": "stretches Cu–S"}, {"frequency_cm-1": 245, "symmetry": "Ag", "relative_intensity": null, "raman_active": true, "kinetic_energy": "S 70%", "motion": "stretches Cu–S"}, {"frequency_cm-1": 246, "symmetry": "Bu (⊥ b)", "relative_intensity": 1, "raman_active": false, "kinetic_energy": "S 71%", "motion": "stretches Cu–S"}, {"frequency_cm-1": 260, "symmetry": "Ag", "relative_intensity": null, "raman_active": true, "kinetic_energy": "Cl 62%, Cu 20%"}, {"frequency_cm-1": 267, "symmetry": "Bu (⊥ b)", "relative_intensity": 47, "raman_active": false, "kinetic_energy": "Cl 67%, Cu 19%"}, {"frequency_cm-1": 284, "symmetry": "Ag", "relative_intensity": null, "raman_active": true, "kinetic_energy": "As 97%"}, {"frequency_cm-1": 284, "symmetry": "Bu (⊥ b)", "relative_intensity": 0, "raman_active": false, "kinetic_energy": "As 97%"}, {"frequency_cm-1": 311, "symmetry": "Au (∥ b)", "relative_intensity": 1, "raman_active": false, "kinetic_energy": "S 86%", "motion": "stretches Cu–S"}, {"frequency_cm-1": 311, "symmetry": "Bg", "relative_intensity": null, "raman_active": true, "kinetic_energy": "S 86%", "motion": "stretches Cu–S"}, {"frequency_cm-1": 313, "symmetry": "Bu (⊥ b)", "relative_intensity": 7, "raman_active": false, "kinetic_energy": "S 81%", "motion": "stretches As–S"}, {"frequency_cm-1": 313, "symmetry": "Ag", "relative_intensity": null, "raman_active": true, "kinetic_energy": "S 81%", "motion": "stretches As–S"}, {"frequency_cm-1": 331, "symmetry": "Au (∥ b)", "relative_intensity": 10, "raman_active": false, "kinetic_energy": "S 80%, As 19%", "motion": "stretches As–S"}, {"frequency_cm-1": 331, "symmetry": "Bg", "relative_intensity": null, "raman_active": true, "kinetic_energy": "S 80%, As 19%", "motion": "stretches As–S"}, {"frequency_cm-1": 339, "symmetry": "Bu (⊥ b)", "relative_intensity": 27, "raman_active": false, "kinetic_energy": "S 78%, As 21%", "motion": "stretches As–S"}, {"frequency_cm-1": 341, "symmetry": "Ag", "relative_intensity": null, "raman_active": true, "kinetic_energy": "S 78%, As 21%", "motion": "stretches As–S"}, {"frequency_cm-1": 344, "symmetry": "Bg", "relative_intensity": null, "raman_active": true, "kinetic_energy": "S 75%, As 24%", "motion": "stretches As–S"}, {"frequency_cm-1": 346, "symmetry": "Au (∥ b)", "relative_intensity": 0, "raman_active": false, "kinetic_energy": "S 76%, As 24%", "motion": "stretches As–S"}, {"frequency_cm-1": 350, "symmetry": "Bu (⊥ b)", "relative_intensity": 10, "raman_active": false, "kinetic_energy": "S 80%, As 19%", "motion": "stretches As–S"}, {"frequency_cm-1": 351, "symmetry": "Ag", "relative_intensity": null, "raman_active": true, "kinetic_energy": "S 81%, As 17%", "motion": "stretches As–S"}, {"frequency_cm-1": 373, "symmetry": "Bu (⊥ b)", "relative_intensity": 34, "raman_active": false, "kinetic_energy": "S 87%", "motion": "stretches As–S"}, {"frequency_cm-1": 376, "symmetry": "Ag", "relative_intensity": null, "raman_active": true, "kinetic_energy": "S 87%", "motion": "stretches As–S"}]}, "ground_state": {"method": "r²SCAN+rVV10", "program": "dft", "energy_above_hull_meV_per_atom": 33, "magnetic_order": "none"}, "notes_on_the_results": {"notes": ["The Born charges, as means over directions and each element's atoms, are 0.79 for Cu, 0.87 for As, −0.61 for S and −1.62 for Cl. A line's dipole needn't follow from the mean Born charges, since their principal values run from −0.03 to 1.24 for Cu, from −0.39 to 2.25 for As, from −1.39 to 0.14 for S and from −2.34 to −1.05 for Cl."]}, "run_times": {"this_property": ["r²SCAN+rVV10 finite-difference Γ-point phonons with their ground state (22 atoms, 36 k-points): 8.5 min on 16 vCPUs (Intel Xeon).", "r²SCAN DFPT permittivity and Born charges with their ground state (22 atoms, 36 k-points, further k-points of its own for the field's response): 2.1 min on 16 vCPUs (Intel Xeon).", "Together these used 2.8 vCPU-hours."]}}